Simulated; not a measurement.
{"formula": "SrCdBi2", "space_group": "I4/mmm", "property": "Seebeck coefficient against doping and temperature", "of": {"carriers": "electrons"}, "method": {"name": "Boltzmann equation at a constant relaxation time, on r²SCAN's bands with spin–orbit coupling and without rVV10", "program": "The DFT code and BoltzTraP2 26.3.1", "known_error": "In our tests on six undoped semimetals at 300 K, it had the wrong sign in four, and missed the measured coefficients by 9 to 177 μV/K. In later tests with the DFT code on ScAs and WSi₂, whose bands overlap by over 1 eV, it had the right signs, and missed their small coefficients by up to 7 μV/K. Our only test on a doped crystal whose bands overlap by over 0.1 eV in r²SCAN was Cu₃SbSe₄, which is really a semiconductor, and there it missed measured coefficients by up to 340 μV/K."}, "notes": ["BoltzTraP2 interpolated the bands from 590 k-points that symmetry leaves distinct, and misses further points near the edges by about 4 meV.", "Each mass is that of one parabolic band with as many electrons and the same conductivity or Seebeck coefficient. Those are of the electrons alone, and count the undoped crystal's own among them.", "While one sign of carrier conducts, the coefficient depends on how the relaxation time changes with energy, and not on its length. The second set of values has scattering in proportion to the density of states, which in doped crystals missed measurements by more, nearly always falling short, and sometimes had the wrong sign. Among undoped semimetals it had the measured sign in CoSi, NbP, NbAs, TaAs and ScAs, but on r²SCAN's bands not in Fe₂VAl.", "Doping only moves the Fermi level in the static crystal's bands, which is crude at 10²¹ per cm³. Phonon drag and polarons are left out, and whether the crystal can be so doped or so heated isn't calculated."], "caution": "Some of these results are doubtful; see the notes after them.", "structure": {"cell": {"a": 4.614, "c": 23.257}, "sites": [["Sr", "4e", 0, 0, 0.1143], ["Cd", "4d", 0, 0.5, 0.25], ["Bi", "4c", 0, 0.5, 0], ["Bi", "4e", 0, 0, 0.3347]], "relaxed_in": "r²SCAN+rVV10", "starting_structure": "a calculated one from the Materials Project"}, "values": {"net_doping_per_cm3": [1e+18, 1e+19, 1e+20, 1e+21], "seebeck_coefficient_microvolt_per_K": {"300 K": [-90, -90, -84, -19], "600 K": [-85, -85, -85, -36], "900 K": [-75, -76, -76, -44]}, "seebeck_coefficient_with_scattering_by_density_of_states_microvolt_per_K": {"300 K": [-105, -105, -102, -38], "600 K": [-116, -116, -114, -55], "900 K": [-110, -110, -109, -59]}, "seebeck_coefficient_by_axis_microvolt_per_K": {"a": {"300 K": [-98, -98, -90, -19], "600 K": [-91, -91, -90, -36], "900 K": [-80, -80, -80, -45]}, "c": {"300 K": [48, 48, 49, -2], "600 K": [51, 51, 53, 9], "900 K": [43, 43, 44, 9]}}, "conductivity_over_relaxation_time_1e18_per_ohm_m_s": {"300 K": [85, 86, 100, 250], "600 K": [110, 110, 120, 240], "900 K": [130, 130, 140, 230]}, "conductivity_over_relaxation_time_by_axis_1e18_per_ohm_m_s": {"a": {"300 K": [120, 120, 140, 370], "600 K": [160, 160, 180, 350], "900 K": [190, 190, 210, 340]}, "c": {"300 K": [14, 14, 13, 8.4], "600 K": [15, 15, 14, 9.3], "900 K": [14, 14, 14, 11]}}, "undoped_seebeck_coefficient_microvolt_per_K": {"300 K": -90, "600 K": -85, "900 K": -75}, "undoped_seebeck_coefficient_with_scattering_by_density_of_states_microvolt_per_K": {"300 K": -105, "600 K": -116, "900 K": -110}, "undoped_seebeck_coefficient_by_axis_microvolt_per_K": {"a": {"300 K": -98, "600 K": -91, "900 K": -80}, "c": {"300 K": 48, "600 K": 51, "900 K": 43}}, "undoped_conductivity_over_relaxation_time_1e18_per_ohm_m_s": {"300 K": 84, "600 K": 110, "900 K": 130}, "undoped_conductivity_over_relaxation_time_by_axis_1e18_per_ohm_m_s": {"a": {"300 K": 120, "600 K": 160, "900 K": 190}, "c": {"300 K": 14, "600 K": 15, "900 K": 14}}, "undoped_carriers_of_each_sign_per_cm3": {"300 K": 2.1e+20, "600 K": 3e+20, "900 K": 4.1e+20}, "fermi_level_above_the_conduction_band_bottom_eV": {"300 K": [0.05, 0.05, 0.06, 0.2], "600 K": [0.05, 0.05, 0.07, 0.21], "900 K": [0.06, 0.06, 0.07, 0.22]}, "conductivity_mass_in_electron_masses": {"300 K": [0.079, 0.08, 0.081, 0.11], "600 K": [0.093, 0.093, 0.094, 0.12], "900 K": [0.11, 0.11, 0.11, 0.14]}, "seebeck_mass_in_electron_masses": {"300 K": [1.7, 1.7, 1.6, 0.64], "600 K": [1.3, 1.3, 1.2, 0.65], "900 K": [0.99, 0.99, 0.97, 0.61]}, "highest_power_factor_over_relaxation_time_1e10_W_per_m_K2_s": {"300 K": 71, "600 K": 91, "900 K": 86}, "doping_at_that_power_factor_per_cm3": {"300 K": 9e+19, "600 K": 2e+20, "900 K": 3e+20}, "seebeck_coefficient_at_that_power_factor_microvolt_per_K": {"300 K": -85, "600 K": -83, "900 K": -73}, "overlap_of_these_bands_eV": 0.12}, "ground_state": {"method": "r²SCAN+rVV10", "program": "dft", "energy_above_hull_meV_per_atom": 0, "magnetic_order": "none"}, "notes_on_the_results": {"notes": ["The undoped crystal's own electrons and holes change the coefficient by 10 μV/K or more up to 10²⁰ per cm³ at 300 K, up to 10²⁰ at 600 K and up to 10²¹ at 900 K, and the second set's often at heavier doping and lower temperature too. Those values hang on the overlap, and on giving electrons and holes the same relaxation time. r²SCAN can close a real gap. HSE06 gives these bands no gap.", "The bands have an overlap of 0.12 eV, against an overlap of 0.33 eV without spin–orbit coupling. A narrow gap or an overlap can change much with the method, and these results with it.", "Within 0.3 eV of their bottom, the conduction bands have minima at a point near k = (0.38, 0.06, 0.37) (16 valleys), at the zone-boundary point k = (0, 0, 1) (one valley, 0.02 eV higher) and at a point near k = (0.2, 0.19, 0.11) (8 valleys, 0.07 eV higher). Here k is in the reciprocal axes of the conventional cell. Valleys with a barrier of under 15 meV between them count as one.", "If the real crystal has a gap, even HSE06 may leave it too narrow or closed, since the structure was relaxed without one, which can move the bonds that set it.", "The undoped values hang on the overlap, and the coefficient above all on the assumption that electrons and holes have the same relaxation time.", "The values without an axis are for grains of all orientations side by side. It can conduct under 5% as well along c as it does at best, so the coefficient there is of little use, and a few carriers of the other sign can set it.", "The highest power factor is sought among the dopings of 10¹⁷ to 10²¹ per cm³ that give the coefficient the carriers' own sign, and leave the Fermi level within 0.5 eV of the overlap. At 300, 600 and 900 K its coefficient is under 100 μV/K in size, so the carriers' own conduction of heat would leave a poor thermoelectric."]}, "run_times": {"this_property": ["r²SCAN single point, 2 runs (8 atoms): 6 s (49 k-points) and 14 s (512 k-points) on 4 vCPUs (AMD EPYC).", "r²SCAN single point with band energies, 3 runs (8 atoms, 243 k-points): from 15 s (bands at 67 k-points) to 20 s (bands at 60 k-points) on 4 vCPUs (AMD EPYC), summing to 52 s.", "r²SCAN single point with band energies (8 atoms, 243 k-points, bands at 294 k-points): 9 s on 16 vCPUs (AMD EPYC).", "r²SCAN+SOC single point with band energies, 4 runs (8 atoms, 243 k-points): from 27 s (bands at 22 k-points) to 67 s (bands at 249 k-points) on 16 vCPUs (AMD EPYC), summing to 3.1 min.", "BoltzTraP2, band interpolation and Boltzmann transport (8 atoms, 7 bands, 590 irreducible k-points): 11 s on 4 vCPUs (AMD EPYC).", "BoltzTraP2, band interpolation and search for valleys (8 atoms, 7 bands, 590 irreducible k-points): 10 s on 4 vCPUs (AMD EPYC).", "Together these used 58 vCPU-minutes."]}}